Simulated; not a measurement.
{"formula": "IrI4", "space_group": "C2/m", "property": "effective masses", "method": {"name": "r²SCAN+rVV10 without spin–orbit coupling or phonons, as the bare bands' conductivity masses, averaged over each edge's carriers at 300 K", "program": "The DFT code and BoltzTraP2 26.3.1", "known_error": "In our tests against HSE06 with spin–orbit coupling, r²SCAN's mean masses were 8% off for the electrons of 12 semiconductors and 13% off for the holes of nine, which were mostly too light."}, "notes": ["The layers lie in the ab plane.", "A carrier's mass is the harmonic mean over directions.", "The distance to the next band is the least at one k-point, among the states within 0.1 eV of the edge.", "Spin–orbit coupling on its heavy atoms can change the masses markedly.", "Coordinates of k are in the reciprocal axes of the conventional cell.", "The remaining notes are on the crystal's structure and ground state.", "In our tests on compounds of Rh, Ir, Pd, Pt or Au with oxygen or a halogen, the gap in r²SCAN+rVV10 was typically 30 to 50% narrower than HSE06's, which may itself be too wide.", "With spin–orbit coupling a gap in r²SCAN+rVV10 is usually too narrow, so it needn't be nearer the real one than the gap without."], "values": {"electron_mass_mₑ": 1.5, "electron_masses_by_direction_mₑ": {"at 10° from [10−1]": 1.1, "at 19° from [101]": 1.2, "along b": 3.8}, "electron_mass_within_layers_mₑ": 1.7, "electron_density_of_states_mass_mₑ": 2.6, "effective_density_of_conduction_states_at_300_K_per_cm3": 1.1e+20, "conduction_bottom_at": "near k = (0.38, 0, −0.53)", "distance_to_the_next_conduction_band_eV": 0.08, "hole_mass_mₑ": 1.0, "hole_masses_by_direction_mₑ": {"at 16° from c": 0.72, "at 16° from the normal to the bc plane": 1.3, "along b": 1.3}, "hole_mass_within_layers_mₑ": 1.2, "hole_density_of_states_mass_mₑ": 1.0, "effective_density_of_valence_states_at_300_K_per_cm3": 2.6e+19, "valence_top_at": "zone-boundary point k = (0, 1, 0.5)", "distance_to_the_next_valence_band_eV": 0.23}, "structure": {"cell": {"a": 6.776, "b": 11.913, "c": 11.243, "beta": 105.22}, "sites": [["Ir", "4g", 0, 0.1658, 0], ["I", "4i", 0.0802, 0, 0.3983], ["I", "4i", 0.2196, 0, 0.1325], ["I", "8j", 0.2375, 0.3197, 0.1401]], "relaxed_in": "r²SCAN+rVV10", "starting_structure": "a calculated one from the Alexandria database"}, "ground_state": {"method": "r²SCAN+rVV10", "program": "dft", "energy_above_hull_meV_per_atom": 55, "magnetic_order": "none"}, "run_times": {"this_property": ["r²SCAN+rVV10 single point with band energies, 5 runs (10 atoms, 24 k-points): from 8 s (bands at 39 k-points) to 47 s (bands at 320 k-points) on 16 vCPUs (Intel Xeon), summing to 2.5 min.", "r²SCAN+rVV10 single point with band energies (10 atoms, 24 k-points, bands at 1 k-point): 13 s on 4 vCPUs (Intel Xeon).", "BoltzTraP2, band interpolation and Boltzmann transport (10 atoms, 8 bands, 538 irreducible k-points): 6 s on 4 vCPUs (AMD EPYC).", "Together these used 41 vCPU-minutes."]}}